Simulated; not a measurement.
{"formula": "EuPaP2", "space_group": "R-3m", "property": "optical response and colour of a metal", "method": {"name": "r²SCAN", "program": "dft", "known_error": "In our tests on 21 metals, its reflectance near 633 nm missed the measured one by 4 percentage points in the median, but by 19 to 28 in copper, TiN and AuAl₂, and in an earlier test by 38 in VN."}, "notes": ["The spectrum is that of independent particles, without local fields or spin–orbit coupling. The free electrons' damping isn't calculated, but taken as 0.1 eV. The transitions between bands are smeared by 0.1 eV, and their lifetimes, which would smooth peaks and dips, are left out.", "A reflectance is a flat surface's at normal incidence, and the colour is that of its mirror reflection in daylight. They and ε are means over polarisations. The film is free-standing and has that mean ε, and the sunlight is AM1.5G. The sphere is far smaller than the wavelength, and a value for a range is a mean over photon energy. The dip is the lowest clear local minimum from 390 to 750 nm, and its place is only rough.", "These are the figures of the magnetic order that is given, and can change much with that order. The plasma energy and colour can be far off if the moments are false. Correlation, which makes the electrons of a narrow f band heavier, is left out, so the real plasma energies are probably lower. r²SCAN misplaces the f levels of Eu and Pa, so the transitions from or to them are unreliable.", "The lowest plasmon is taken as the first energy at which ε₁ rises through zero with an ε₂ under 2, or under 5 if that zero is sharp. The strongest peak of energy loss can lie far higher. Over 8 eV ε₁ often grazes zero, so the plasmon can be many eV wide, and another zero could have counted. Its energy hasn't been tested against measurement.", "The remaining notes are on the crystal's structure and ground state.", "Few compounds of Pa have been made, so a missing competing phase is likelier than usual.", "r²SCAN can make the volume of a compound of divalent Eu 5% too small.", "r²SCAN can choose the wrong magnetic order in a metal."], "caution": "The crystal's structure or ground state is in some doubt; see the notes after the results.", "structure": {"cell": {"a": 4.072, "c": 20.129}, "sites": [["Eu", "3a", 0, 0, 0], ["Pa", "3b", 0, 0, 0.5], ["P", "6c", 0, 0, 0.2428]], "relaxed_in": "r²SCAN", "starting_structure": "a calculated one from the Alexandria database"}, "values": {"unscreened_plasma_energy_of_free_electrons_eV": 1.87, "least_unscreened_plasma_energy_over_polarisations_eV": 1.79, "polarisation_of_plasmon_and_onset": "along c", "lowest_plasmon_eV": 12.48, "interband_onset_eV": null, "reflectance_percent": {"450 nm": 40, "550 nm": 38, "633 nm": 36, "650 nm": 34}, "permittivity_at_633_nm": {"ε1": 12, "ε2": 8.1}, "dip_in_reflectance": {"wavelength_nm": 410, "reflectance_percent": 36}, "interband_ε2": {"0.5 eV": 38, "0.75 eV": 20, "1 eV": 13, "1.25 eV": 8.6, "1.5 eV": 6.2, "2 eV": 9.2, "3 eV": 9.9, "5 eV": 6.3}, "colour_CIELAB": {"L*": 69, "a*": -1, "b*": -1, "C*": 2}, "sunlight_absorbed_by_an_opaque_piece_percent": 60, "daylight_through_a_10_nm_film_percent": 34, "width_of_hyperbolic_range_eV": 0.0, "absorption_of_a_small_sphere_in_water_um2_per_um3": {"400 to 700 nm": 12, "700 to 1350 nm": 8.8}, "mean_interband_ε2_from_800_to_2500_nm": 16}, "ground_state": {"method": "r²SCAN", "program": "dft", "energy_above_hull_meV_per_atom": 6, "magnetic_order": "antiferromagnetic"}, "notes_on_the_results": {"notes": ["The free electrons' plasma energy is 1.87 eV (1.8 across c and 2.0 along c). The plasmon is given for light polarised along c, where the crystal conducts best. That polarisation's ε₁ first rises through zero at 1.28 eV, but with an ε₂ of 8.3 that is too damped to count as a plasmon. The lowest zero that is sharp, or has little loss, is the plasmon at 12.48 eV.", "Up to 8 eV, the mean ε₂ of the transitions between bands has local peaks of 13 at 2.6 eV and 9.7 at 6.4 eV. For light polarised along c, the ε₂ of the transitions between bands is already over 1 at 0.3 eV, the lowest energy that is looked at, so no onset is given. A clear window, in which it stays under 1 just above the plasmon, is looked for only where the plasmon lies under 5 eV.", "At 633 nm, by axis, ε is 14 + 9.2i across c and 7.3 + 5.9i along c. Depending on the polarisation, it reflects 39% across c and 29% along c, a contrast of 11 points by the unrounded values.", "Between 0.5 and 5 eV, a small sphere of it in water absorbs with its most prominent peak at 4.00 eV, where its cross-section for each volume is 44 μm² per μm³ and ε is 0.05 + 6.2i for the polarisation that absorbs most. The sphere's plasmon needs ε₁ near −3.5 and a small ε₂.", "From 6.47 eV to 7.29 eV, ε₁ is negative for one polarisation and positive for another, and that is the widest of several such stretches. But to count as hyperbolic it has to be larger in size than ε₂ in both, and no such range is 0.05 eV wide. Within that stretch it comes nearest at 6.79 eV, where ε is −1.3 + 8.1i across c and 1.4 + 8.6i along c.", "The remaining notes are on the crystal's structure and ground state.", "r²SCAN puts europium's filled 4f states too high, which often closes a gap. In that functional the crystal's electrons nearly fill whole bands, so the real one may well be a semiconductor. DFT can miss strong correlation in the 5f bands of protactinium, so the real states at the Fermi level may be quite different.", "Spin–orbit coupling takes the ground state's density of states at the Fermi level from 0.87 to 1.14 per eV per atom. So large a change may come from a sharp peak, and is then unreliable."]}, "run_times": {"this_property": ["r²SCAN single point with independent-particle optics (8 atoms, 1,024 k-points, 102 empty bands, k·p interpolation between the k-points, spin-polarised): 30 min on 16 vCPUs (Intel Xeon)."]}}